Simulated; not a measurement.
{"formula": "AgTaS3", "space_group": "Cmcm", "property": "point defect", "of": {"defect": "V on Ta's site"}, "method": {"name": "r²SCAN supercell at one k-point, searched from several starting structures in PBEsol, corrected for its size, and set against HSE06's band edges", "program": "VASP 6.6.1, with our DFT code for the band edges and the permittivity, and pydefect 0.10.1 for the correction", "known_error": "Twenty-nine levels of Ti to Cu, nearly all in tetrahedral semiconductors, were 0.2 eV from measured ones on average, but both in gaps of over 3.5 eV were 0.8 too high; formation energies were 0.5 eV off for Schottky and Frenkel pairs, nearly all in halides, and a like calculation of neutral oxygen vacancies was 0.8 eV off; those tests had no host whose gap r²SCAN closes."}, "notes": ["Charges from +2 to −2 were calculated, in a supercell of 50 atoms whose images lie 10.3 Å apart. There, at one mean-value k-point, away from Γ, VASP relaxed 24 defect structures with PBEsol, and then, with r²SCAN, the best at each charge that the defect held. A relaxation stops, often at its first step in the second functional, once it is predicted to gain under 4 meV more in the first or 8 meV in the second, and that gain is counted. One that runs out of steps may have up to 50 meV left. The size correction (after Kumagai and Oba) uses a static permittivity of 12 to 20 by axis, from our DFT code's perturbation theory with r²SCAN. That functional gives this crystal next to no gap, so the permittivity is a rough one, from a coarse k-mesh that avoids the points of high symmetry, and with the response to a field in HSE06.", "Where V has a partly filled d or f shell, its levels are less sure, since r²SCAN misplaces such a shell.", "The values leave out spin–orbit coupling.", "The remaining notes are on the crystal's structure and ground state.", "A real form can lie above another if it is made at high pressure or temperature. DFT can also misrank two forms, as r²SCAN puts rutile above anatase, and hcp Co above bcc.", "r²SCAN puts Cu's and Ag's filled d levels too high, so such a compound's gap is typically 0.6 to 1.1 eV too narrow, and can close."], "caution": "Some of these results are doubtful; see the notes after them.", "values": {"host_band_gap_eV": 0.39, "stable_charges": [0, -1], "transition_levels": [{"charges": "0/-1", "above_valence_band_eV": 0.22, "below_conduction_band_eV": 0.17}], "formation_energy_with_fermi_level_at_valence_band_top_eV": {"+2": 1.86, "+1": 1.5, "0": 1.27, "-1": 1.49, "-2": 2.86}, "formation_energy_with_fermi_level_in_mid_gap_eV": 1.27, "growth_for_these_energies": {"favours_the_defect": "most", "chemical_potentials_from_elements_at_0_K_eV": {"V": -3.12, "Ta": -3.23}, "in_equilibrium_with": ["solid TaS₃", "solid AgTa₄S₈ (structure by analogy)", "solid Ag₃TaS₄ (structure by analogy)", "solid Ta₂VS₆ from Alexandria"]}, "unpaired_electrons": {"0": 0, "-1": 1}, "capture_of_a_carrier": {"charge_before": -1, "captures": "hole", "zero_phonon_line_eV": 0.22, "relaxation_energy_eV": 0.12, "mean_phonon_energy_meV": null, "huang_rhys_factor": null, "classical_barrier_to_nonradiative_capture_eV": null, "emission_peak_if_radiative_eV": null, "emission_width_at_300_K_eV": null}}, "structure": {"cell": {"a": 3.387, "b": 14.139, "c": 7.781}, "sites": [["Ag", "4a", 0, 0, 0], ["Ta", "4c", 0, 0.2627, 0.25], ["S", "4c", 0, 0.8962, 0.25], ["S", "8f", 0, 0.3266, 0.5707]], "relaxed_in": "r²SCAN", "starting_structure": "a measured one from the Crystallography Open Database"}, "ground_state": {"method": "r²SCAN", "program": "our DFT code", "energy_above_hull_meV_per_atom": 11, "magnetic_order": "none"}, "notes_on_the_results": {"notes": ["Aligned by the mean electrostatic potential, HSE06's valence-band top lies 0.32 eV below r²SCAN's, and its conduction-band bottom 0.07 eV above r²SCAN's, whose gap is 0.00 eV with the supercell's settings. Since its bands meet or nearly do, r²SCAN's edges needn't be the same states as HSE06's, so whatever rests on them is rough. Unless it is said below, a deep level stays put while those edges move, so its depth changes by that edge's shift.", "No positive state was found to be stable in the gap (though the crossing (+1/0) lies only 0.23 eV inside the valence band).", "At a charge of 0, it has 8 S at 2.48 to 2.59 Å, where Ta had 8 S at 2.53 to 2.65 Å. At a charge of −1, with one unpaired electron and 78% of the atoms' spin on one V, it has 8 S at 2.49 to 2.60 Å, where Ta had 8 S at 2.53 to 2.65 Å.", "At a charge of −1 the defect can capture a hole from the valence-band top, which frees 0.22 eV. The atoms then move, by 1.4 amu^½ Å in mass-weighted distance, and give 0.12 eV to phonons, so the emission peaks at 0.10 eV. Of that relaxation, 0.05 eV is the correction for the cell's size, mostly for the ions' polarisation beyond it. The motion and its forces are only those within the cell. They relax too little within the cell for the phonons' energy to be told from noise, but by a classical estimate the band is 0.19 eV wide at half its height at 300 K. As it came, that energy is 33 meV, for a Huang–Rhys factor of 3.7, which is only for information. The two states' parabolas cross 0.02 eV up, which is the classical barrier to capture without light. Any error in HSE06's gap passes into these energies. This isn't the light of a transition within V's own d or f shells, which wasn't calculated. With so little relaxation the barrier can't be told from noise either. By these energies so much of what the capture frees goes to phonons that it would hardly give light, so its peak and width are only for information. In our tests in GaN, this method's emission peaks were 0.15 to 0.9 eV too low.", "At a charge of −2, where it isn't stable, the last carriers may be the band's own, which only so small a cell holds near the defect. An electron that might trap itself beside it wasn't sought. Only the nearest neighbours are listed, so longer bonds may be left out.", "The remaining notes are on the crystal's structure and ground state.", "The crystal lies 11 meV per atom above another structure of this formula, one from our own calculations in space group P-1."]}, "run_times": {"this_property": ["Our DFT code, r²SCAN single point (10 atoms, 60 k-points): 10 s on 4 vCPUs (Intel Xeon).", "Our DFT code, HSE06 single point with band energies, 2 runs (10 atoms, 80 k-points): 31 s (bands at 1 k-point) and 58 s (bands at 6 k-points) on 16 vCPUs (AMD EPYC).", "Our DFT code, HSE06 single point (10 atoms, 80 k-points): 23 s on 16 vCPUs (AMD EPYC).", "Our DFT code, r²SCAN single point with band energies (10 atoms, 108 k-points, bands at 4 k-points): 14 s on 4 vCPUs (Intel Xeon).", "Our DFT code, r²SCAN DFPT permittivity and Born charges with their ground state, stopped by an error (10 atoms, 60 k-points): 3.4 min on 16 vCPUs (Intel Xeon).", "Our DFT code, HSE06 DFPT permittivity and Born charges with their ground state (10 atoms, 60 k-points): 7.6 min on 32 vCPUs (AMD EPYC).", "Our DFT code, r²SCAN DFPT Γ-point phonons with their ground state (10 atoms, 60 k-points): 8.9 min on 16 vCPUs (Intel Xeon).", "pydefect, finite-size charge corrections, 24 runs: 2 to 3 s each on 4 vCPUs, summing to 50 s.", "Its runs, timed or not, include those on the perfect crystal, and any on an element, but not those behind its hull of competing phases."]}}